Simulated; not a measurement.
{"formula": "La3WO7", "space_group": "P2_1/m", "property": "band gap and magnetic moments under pressure", "method": {"name": "r²SCAN+U (U = 3 eV on W), from cells of slightly less and more volume with the shape and atoms relaxed, at 0 K", "program": "dft", "known_error": "In our tests of r²SCAN on nine mostly stiff crystals without moments, the gap's dE/d ln V was on average 1.0 eV from the measured one and its dE/dP 7 meV per GPa, though a soft crystal's error per GPa can be many times that, and those tests say nothing of a magnet's slopes."}, "notes": ["The slopes leave out spin–orbit coupling, which can change them.", "The remaining notes are on the crystal's structure and ground state.", "The gap in r²SCAN+U may be too narrow, but a U on Mo or W can also open a gap in a crystal that is really a metal.", "The magnetic orders were compared without spin–orbit coupling, which is strong on W, and can change which is lowest.", "r²SCAN+U can choose the wrong magnetic order, or give one to a crystal that really has none.", "A U can give moments to a compound with one d electron that really has none, as it does the metal SrVO₃, and VO₂, whose ions really pair.", "With a U, an order of the d orbitals can distort a crystal far more than it really does."], "caution": "Some of these results are doubtful; see the notes after them.", "structure": {"cell": {"a": 6.674, "b": 7.773, "c": 6.779, "beta": 111.59}, "sites": [["La", "2a", 0, 0, 0], ["La", "2e", 0.0828, 0.25, 0.5278], ["La", "2e", 0.5269, 0.25, 0.0772], ["W", "2d", 0.5, 0, 0.5], ["O", "2e", 0.1501, 0.25, 0.8885], ["O", "2e", 0.4281, 0.25, 0.4345], ["O", "2e", 0.9023, 0.25, 0.1631], ["O", "4f", 0.2007, 0.538, 0.4503], ["O", "4f", 0.4269, 0.5329, 0.1839]], "relaxed_in": "r²SCAN+U (U = 3 eV on W)", "starting_structure": "a calculated one from the Alexandria database"}, "values": {"gap_slope_with_pressure_meV_per_GPa": -15.5, "gap_slope_with_log_volume_eV": 1.89, "least_direct_gap_slope_with_log_volume_eV": 0.76, "log_moment_slope_with_log_volume": 0.59, "hydrostatic_bulk_modulus_GPa": 122}, "ground_state": {"method": "r²SCAN+U", "program": "dft", "energy_above_hull_meV_per_atom": 10, "band_gap_eV": 1.5, "band_gap_with_spin_orbit_eV": 1.43, "magnetic_order": "antiferromagnetic"}, "notes_on_the_results": {"notes": ["With 2% less and more volume (steps of 0.02 in ln V), and the shape and atoms relaxed, in the same magnetic order, the pressure changes by +2.53 and −2.34 GPa, which is a bulk modulus of 122 GPa. Each 1% of volume changes a by 0.23%, b by 0.30% and c by 0.33%, and the angles too.", "The r²SCAN+U gap changes by −37 meV when squeezed and by +38 meV when stretched, so dE/d ln V is 1.89 eV and dE/dP is −15.5 meV per GPa.", "The least direct gap changes by −12 meV when squeezed and by +18 meV when stretched, so its dE/d ln V is 0.76 eV and its dE/dP is −6.2 meV per GPa.", "The integral of the spin density's size, which is 0.09 μB per atom, changes by −1.35% when squeezed and by +1.03% when stretched, so d ln m/d ln V is 0.59.", "Its elastic constants didn't settle whether the structure is mechanically stable, and these results are for it with its symmetry kept.", "A slope of under 1 eV in the volume is within the method's error, so even its sign is unsure.", "The remaining notes are on the crystal's structure and ground state.", "The crystal's relaxation began in space group Cmcm with 22 atoms in the primitive cell, and didn't keep that symmetry.", "The lowest calculated mixture of competing phases rests on the fitted energy of W, with which that metal's compounds are usually off by 0.1 eV for each of its atoms, and seldom by over 0.3. Alloys and other metal-rich compounds of W are left out in r²SCAN+U, and one of them might lower the mixture."]}, "run_times": {"this_property": ["r²SCAN+U relaxation in a fixed cell, 7 runs (22 atoms, 120 k-points, spin-polarised): from 40 s (1 step) to 3.0 min (6 steps) on 16 vCPUs (AMD EPYC), summing to 15 min.", "r²SCAN+U single point with band energies, 3 runs (22 atoms, 120 k-points, spin-polarised): from 45 s (bands at 67 k-points) to 58 s (bands at 79 k-points) on 16 vCPUs (AMD EPYC), summing to 2.6 min.", "Together these used 4.8 vCPU-hours."]}}